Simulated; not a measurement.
{"formula": "K2O", "space_group": "Fm-3m", "property": "relaxed structure and ground state", "method": {"name": "vdW-DF3-opt2", "program": "VASP 6.6.1", "in_general": "The crystal is relaxed with density functional theory in VASP, a plane-wave PAW code, using vdW-DF3-opt2, a nonlocal van der Waals functional, with spin. DFT starts from a learned potential's guess (PET-MAD or PET-OMat) where that lies near the starting structure, and from the starting structure too where the guess goes far. A few collinear magnetic orders are tried wherever a moment survives, and the relaxation keeps the starting symmetry unless such an order lowers it. All this is at 0 K, for perfectly ordered crystals, without zero-point energy, spin–orbit coupling or a Hubbard U. VASP gives the energies, forces and stresses, and our own optimiser moves the atoms and the cell, with the stress corrected for the finite cutoff."}, "values": {"volume_Å3_per_atom": 21.36, "density_g_per_cm3": 2.44, "formation_energy_eV_per_atom": -1.206, "band_gap_eV": 1.76, "least_direct_gap_eV": 2.29, "magnetic_order": "none"}, "structure": {"cell": {"a": 6.353}, "sites": [["K", "8c", 0.25, 0.25, 0.25], ["O", "4a", 0, 0, 0]], "relaxed_in": "vdW-DF3-opt2", "starting_structure": "a measured one from the Crystallography Open Database", "before_relaxation": {"space_group": "Fm-3m", "cell": {"a": 6.436}, "sites": [["K", "8c", 0.25, 0.25, 0.25], ["O", "4a", 0, 0, 0]]}}, "measured": ["Measured at an unlisted temperature: a = 6.436 Å (Zintl et al., Zeitschrift für Elektrochemie und angewandte physikalische Chemie 40, 588, 1934; COD 1010878). Cells that old were often given in kX units, and so may be 0.2% too short. The relaxed volume is 3.8% smaller."], "notes_on_the_results": {"notes": ["Relaxed K₂O: space group Fm-3m, 3 atoms in the primitive cell, 21.36 Å³ per atom, 2.44 g/cm³", "Neighbours: K has 4 O at 2.75 Å [KO₄ tetrahedron]. O has 8 K at 2.75 Å [OK₈ cube]. The shortest K–K distance is 3.18 Å.", "Formation energy: −1.206 eV per atom, from bcc K (space group Im-3m) and O₂ molecules.", "Magnetism: no moments survive from a start with parallel spins.", "Band gap (vdW-DF3-opt2): 1.76 eV, indirect, from X to Γ. The least direct gap is 2.29 eV, at Γ."]}, "run_times": {"this_calculation": ["VASP, vdW-DF3-opt2 single point, 2 runs (3 atoms): 20 s (4×4×4 k-mesh, spin-polarised, light settings) and 22 s (7×7×7 k-mesh) on 16 vCPUs.", "The learned potential PET-OMat, finite-difference Hessian to precondition DFT's relaxation (3 atoms): 11 s on 4 vCPUs (AMD EPYC).", "VASP, vdW-DF3-opt2 relaxation (3 atoms, 4×4×4 k-mesh, 2 steps): 25 s on 16 vCPUs (AMD EPYC).", "VASP, vdW-DF3-opt2 single point with band energies (3 atoms, 5×5×5 k-mesh, bands at 75 k-points): 32 s on 16 vCPUs (AMD EPYC).", "Together these used 27 vCPU-minutes."]}}